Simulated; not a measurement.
{"formula": "Rb2ScPuTe4", "space_group": "P2/m", "property": "effective masses", "method": {"name": "r²SCAN+rVV10 without spin–orbit coupling or phonons, as the bare bands' conductivity masses, averaged over each edge's carriers at 300 K", "program": "The DFT code and BoltzTraP2 26.3.1", "known_error": "We have no test on magnets or on bands as narrow as its electrons', whose masses depend strongly on the functional, and whose real carriers often hop as small polarons."}, "notes": ["A carrier's mass is the harmonic mean over directions.", "The distance to the next band is the least at one k-point, among the states within 0.1 eV of the edge.", "The moments are held in their order, which a real crystal may have lost at 300 K. Another order, even of nearly the same energy, can halve or double a heavy mass.", "Values are capped at 50 mₑ. A heavier mass is only rough, and the interpolation's noise can make it far too light.", "In reality an actinide's 5f bands are much changed by spin–orbit coupling and by correlation, which are left out, so the figures for any edge that is made of them are only a rough guide.", "The remaining notes are on the crystal's structure and ground state.", "A partly filled 5f shell has several states in r²SCAN, and a calculation can end in one that is up to 0.1 eV per atom above the lowest, with another gap and another ranking of the magnetic orders.", "With moments on an open 5f shell, the gap in r²SCAN+rVV10 was typically one to two thirds of HSE06's in our tests, both without spin–orbit coupling, which may narrow them.", "r²SCAN+rVV10 can choose the wrong magnetic order, or give one to a crystal that really has none."], "caution": "Some of these results are doubtful; see the notes after them.", "values": {"electron_mass_mₑ": 9.7, "electron_masses_by_direction_mₑ": {"along b": 4.8, "along a": 10, "normal to the ab plane": "over 50"}, "electron_density_of_states_mass_mₑ": 12, "effective_density_of_conduction_states_at_300_K_per_cm3": 1.1e+21, "distance_to_the_next_conduction_band_of_its_spin_eV": 0.0, "hole_mass_mₑ": 0.7, "hole_masses_by_direction_mₑ": {"at 2° from a": 0.31, "along b": 1.1, "at 2° from the normal to the ab plane": 6.1}, "hole_density_of_states_mass_mₑ": 0.95, "effective_density_of_valence_states_at_300_K_per_cm3": 2.3e+19, "distance_to_the_next_valence_band_of_its_spin_eV": 0.18}, "structure": {"cell": {"a": 7.781, "b": 4.438, "c": 8.755, "beta": 106.86}, "sites": [["Rb", "1a", 0, 0, 0], ["Rb", "1e", 0.5, 0.5, 0], ["Sc", "1f", 0, 0.5, 0.5], ["Pu", "1g", 0.5, 0, 0.5], ["Te", "2m", 0.2167, 0, 0.6937], ["Te", "2n", 0.2503, 0.5, 0.2997]], "relaxed_in": "r²SCAN+rVV10", "starting_structure": "a calculated one from the Alexandria database"}, "ground_state": {"method": "r²SCAN+rVV10", "program": "dft", "energy_above_hull_meV_per_atom": 12, "magnetic_order": "antiferromagnetic"}, "notes_on_the_results": {"notes": ["Electrons: 4.79 mₑ along b, 10.4 along a and over 210 normal to the ab plane, with a harmonic mean of 9.69. Their density-of-states mass, with all bands and valleys, is 12.2 mₑ. At the edge's own wavevector, the next band of its spin lies 0.11 eV higher. Among the states within 0.1 eV of the edge, that vertical distance falls to zero.", "HSE06 puts a band edge in another valley, so the masses may differ from these.", "The gap of these bands, 0.70 eV, is well under HSE06's, 1.70, so their edges may be other states than the real ones, or have other shapes.", "The magnetic cell is twice as large as the crystal's primitive cell. That folds the bands, so the next band can be the same one, brought from another wavevector.", "The remaining notes are on the crystal's structure and ground state.", "The ground state's moments on plutonium are the spins alone, without the orbital moments that spin–orbit coupling brings. The real moments on plutonium, and their order, may be quite different, or they may vanish."]}, "run_times": {"this_property": ["r²SCAN+rVV10 single point with band energies, 7 runs (16 atoms, 75 k-points, spin-polarised): from 1.7 min (bands at 1 k-point) to 6.1 min (bands at 230 k-points) on 16 vCPUs, summing to 29 min.", "BoltzTraP2, band interpolation and Boltzmann transport (16 atoms, 14 bands, 592 irreducible k-points): 21 s on 4 vCPUs (Intel Xeon).", "Together these used 7.7 vCPU-hours."]}}